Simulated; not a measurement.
{"formula": "WMoS4", "space_group": "P-3m1", "property": "point defect", "of": {"defect": "S on Mo's site"}, "method": {"name": "HSE06 supercell at one k-point, with the atoms held where r²SCAN+rVV10 left them after a search in PBEsol, and corrected for its size", "program": "VASP 6.6.1, with our DFT code for the band gap and the permittivities, and pydefect 0.10.1 for the correction", "known_error": "This sort of defect wasn't checked systematically, but donors' levels deeper than 0.1 eV were 0.3 eV from measured ones on average, and anion vacancies' 0.5 eV."}, "notes": ["Charges from +2 to −2 were calculated, in a supercell of 108 atoms whose images lie 9.5 Å apart. There, at one mean-value k-point, away from Γ, VASP relaxed 16 defect structures with PBEsol, and then, with r²SCAN+rVV10, the best at each charge that the defect held. A relaxation stops, often at its first step in the second functional, once it is predicted to gain under 4 meV more in the first or 8 meV in the second, and that gain is counted. One that runs out of steps may have up to 50 meV left. The size correction (after Kumagai and Oba) uses a static permittivity of 5.6 to 14.0 by axis.", "Only the nearest neighbours are listed, so longer bonds may be left out."], "caution": "Some of these results are doubtful; see the notes after them.", "values": {"host_band_gap_eV": 1.35, "stable_charges": [0, -1], "further_charges_may_be_stable": true, "transition_levels": [{"charges": "0/-1", "above_valence_band_eV": 0.75, "below_conduction_band_eV": 0.59}]}, "structure": {"cell": {"a": 3.172, "c": 24.925}, "sites": [["W", "2d", "1/3", "2/3", 0.1253], ["Mo", "2d", "1/3", "2/3", 0.6247], ["S", "2d", "1/3", "2/3", 0.3128], ["S", "2d", "1/3", "2/3", 0.4377], ["S", "2d", "1/3", "2/3", 0.8121], ["S", "2d", "1/3", "2/3", 0.9374]], "relaxed_in": "r²SCAN+rVV10", "starting_structure": "a calculated one from the Alexandria database"}, "ground_state": {"method": "r²SCAN+rVV10", "program": "our DFT code", "energy_above_hull_meV_per_atom": 0, "magnetic_order": "none"}, "notes_on_the_results": {"notes": ["VASP then ran HSE06 on three of the defect's structures and on the perfect cell, with the atoms held. Those are the states that were stable in r²SCAN or might become so, and the hybrid hasn't tested any other charge. The valence-band top is the perfect cell's highest level, moved by r²SCAN's step from its k-point to the true top, and the gap of 1.3 eV is HSE06's by our DFT code. These values leave out spin–orbit coupling, which narrows the ground state's gap by 0.02 eV.", "As the Fermi level rises through the gap, the defect's charge goes from 0 to −1. (0/−1) lies 0.75 eV above the valence-band top and 0.59 eV below the conduction-band bottom. No positive state was found to be stable in the gap.", "Counting from the valence-band top, the study from r²SCAN+rVV10's energies, in the same gap, has (0/−1) at 0.70 eV; (−1/−2) at 0.97 eV.", "At a charge of 0, it has 4 S at 2.27 to 2.30 Å and 2 Mo at 2.60 Å, where Mo had 6 S at 2.40 Å (of which 2 S are now 3.04 Å away), and lies 0.7 Å off the site. At a charge of −1, with one unpaired electron and 70% of the atoms' spin on two Mo, it has 4 S at 2.30 Å and 2 Mo at 2.60 Å, where Mo had 6 S at 2.40 Å (of which 2 S are now 3.05 Å away), and lies 0.7 Å off the site.", "The study in r²SCAN has this doubt. By a count of its electrons it could be a donor, but no run at a positive charge gave a state that is counted. r²SCAN's valence band lies above HSE06's, and may cover a donor level. So any level near that band may be wrong, and a positive charge may be stable.", "The remaining notes are on the crystal's structure and ground state.", "The crystal's relaxation moved far from the starting structure.", "At its size, the gap in r²SCAN+rVV10 is typically 20 to 40% too narrow, by our tests, and can be under half the real one."]}, "run_times": {"this_property": ["Our DFT code, r²SCAN single point, 2 runs (12 atoms): 4 s (49 k-points) and 21 s (225 k-points) on 4 vCPUs.", "Our DFT code, r²SCAN single point with band energies (12 atoms, 144 k-points, bands at 122 k-points): 8 s on 16 vCPUs (AMD EPYC).", "Our DFT code, r²SCAN single point with band energies, 3 runs (12 atoms, 144 k-points): from 6 s (bands at 21 k-points) to 20 s (bands at 17 k-points) on 4 vCPUs, summing to 34 s.", "Our DFT code, HSE06 single point with band energies (12 atoms, 144 k-points, bands at 1 k-point): 1.9 min on 16 vCPUs (AMD EPYC).", "Our DFT code, HSE06 single point (12 atoms, 144 k-points): 61 s on 16 vCPUs (AMD EPYC).", "Our DFT code, r²SCAN DFPT Γ-point phonons, permittivity and Born charges with their ground state (12 atoms, 144 k-points, further k-points of its own for the field's response): 44 s on 16 vCPUs (AMD EPYC).", "pydefect, finite-size charge corrections, 14 runs: 2 to 3 s each on 4 vCPUs (Intel Xeon), summing to 37 s.", "Its runs, timed or not, include those on the perfect crystal, and the semilocal search for the defect's structures."]}}